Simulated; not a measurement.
{"formula": "CaPdO3", "space_group": "P2_1/m", "property": "relaxed structure and formation energy", "method": {"name": "r²SCAN", "program": "dft", "known_error": "On oxides and halides in our tests, it missed measured formation enthalpies by 0.07 eV per atom and volumes by 1% on average. Its competing phases and elements may have used any of our builds. Put on one zero, their energies agreed within 0.13 meV per atom in nine of ten, but about one magnetic run in fifty ended in another state."}, "notes": ["A learned potential took the relaxation's first steps, and DFT finished it. No distortion of lower symmetry was looked for, except any that an order of spins or orbitals brings, so the crystal may be unstable against one.", "The hull is built from a list of measured and predicted phases of these elements, in the same method. Most of those were relaxed by a learned potential and then loosely by DFT, which in a few left the potential's cell as it was.", "In our tests the cohesive energies of 22 transition metals missed by 0.4 eV per atom on average, and a compound carries its elements' errors in proportion.", "A label such as Ca1 counts that element's sites, in the structure's order.", "The formation energy is relative to fcc Ca, fcc Pd (ferromagnetic in r²SCAN, unlike the real metal; the moments lower that metal by about 10 meV per Pd atom) and O₂ molecules."], "caution": "Some of these results are doubtful; see the notes after them.", "values": {"formation_energy_eV_per_atom": -1.692, "energy_above_hull_meV_per_atom": 0, "cohesive_energy_eV_per_atom": 4.63, "band_gap_eV": 0.77, "gap_is_direct": false, "least_direct_gap_eV": 1.04, "density_g_per_cm3": 5.72, "volume_Å3_per_atom": 11.29, "magnetic_order": "none", "dimensions_of_bonding": 3, "is_polar": false, "nearest_neighbours_Å": {"Pd–O": 1.96, "Ca–O": 2.29}, "neighbours": {"Ca1 and Ca2": "8 O at 2.29 to 2.68 Å [more O from 3.07 Å]", "Ca3": "9 O at 2.37 to 2.80 Å", "Pd1, Pd2 and Pd3": "6 O at 1.96 to 2.07 Å [PdO₆ octahedron, angles 78 to 103°]", "O1": "2 Pd at 1.96 and 2.03 Å (125° apart) and 2 Ca at 2.37 Å", "O2, O4 and O6": "2 Pd at 2.01 to 2.05 Å (99 to 102° apart) and 3 Ca at 2.38 to 2.80 Å", "O3": "2 Pd at 2.03 Å (101° apart) and 3 Ca (1 at 2.43 and 2 at 2.49 Å)", "O5 and O8": "1 Pd at 1.98 to 2.01 Å and 4 Ca at 2.29 to 2.46 Å", "O7": "3 Pd at 2.00 Å and 1 Ca at 2.52 Å", "O9": "3 Pd (1 at 2.05 and 2 at 2.07 Å) and 2 Ca at 2.47 Å"}, "shortest_distances_of_other_pairs_Å": {"Ca–Pd": 3.05, "Pd–Pd": 3.07, "Ca–Ca": 3.13}, "lowest_mixture_of_other_formulas": [{"formula": "Ca2Pd3O8", "space_group": "R-3m", "share_of_atoms": 0.65, "formation_energy_eV_per_atom": -1.432, "structure_is_by_analogy": true}, {"formula": "Ca2PdO4", "space_group": "Pbam", "share_of_atoms": 0.35, "formation_energy_eV_per_atom": -2.14, "structure_is_from": "OQMD"}], "energy_above_that_mixture_meV_per_atom": -12}, "structure": {"cell": {"a": 8.906, "b": 3.127, "c": 12.464, "beta": 102.61}, "sites": [["Ca", "2e", 0.0083, 0.25, 0.3498], ["Ca", "2e", 0.3337, 0.25, 0.0573], ["Ca", "2e", 0.3921, 0.25, 0.3387], ["Pd", "2e", 0.0045, 0.25, 0.8948], ["Pd", "2e", 0.3569, 0.25, 0.8062], ["Pd", "2e", 0.7325, 0.25, 0.4583], ["O", "2e", 0.1235, 0.25, 0.78], ["O", "2e", 0.1183, 0.25, 0.1776], ["O", "2e", 0.1235, 0.25, 0.5453], ["O", "2e", 0.4107, 0.25, 0.5408], ["O", "2e", 0.5835, 0.25, 0.8089], ["O", "2e", 0.6066, 0.25, 0.0849], ["O", "2e", 0.6551, 0.25, 0.2947], ["O", "2e", 0.7871, 0.25, 0.6208], ["O", "2e", 0.8795, 0.25, 0.0148]], "relaxed_in": "r²SCAN", "before_relaxation": {"source": "a guess, made by putting other elements into another crystal's structure, and relaxing or resizing it with learned potentials", "space_group": "P2_1/m", "cell": {"a": 8.911, "b": 3.135, "c": 12.478, "beta": 102.6}, "sites": [["Ca", "2e", 0.0094, 0.25, 0.3474], ["Ca", "2e", 0.3342, 0.25, 0.0584], ["Ca", "2e", 0.3935, 0.25, 0.3373], ["Pd", "2e", 0.0022, 0.25, 0.8949], ["Pd", "2e", 0.3549, 0.25, 0.8064], ["Pd", "2e", 0.7344, 0.25, 0.4597], ["O", "2e", 0.121, 0.25, 0.7803], ["O", "2e", 0.1216, 0.25, 0.1769], ["O", "2e", 0.1223, 0.25, 0.5447], ["O", "2e", 0.4093, 0.25, 0.5413], ["O", "2e", 0.5813, 0.25, 0.8082], ["O", "2e", 0.6077, 0.25, 0.0852], ["O", "2e", 0.6591, 0.25, 0.2953], ["O", "2e", 0.786, 0.25, 0.622], ["O", "2e", 0.8805, 0.25, 0.0154]]}}, "notes_on_the_results": {"notes": ["Through its 8 O, Ca1 shares faces with 3 Ca, edges with 2 Ca and 5 Pd, and corners with 3 Ca and 4 Pd. Through its 8 O, Ca2 shares faces with 3 Ca, edges with 2 Ca and 6 Pd, and corners with 3 Ca and 4 Pd. Through its 9 O, Ca3 shares faces with 4 Ca and 1 Pd, edges with 2 Ca and 4 Pd, and corners with 4 Ca and 4 Pd. Through its 6 O, Pd1 shares edges with 5 Ca and 4 Pd, and corners with 4 Ca and 1 Pd (Pd–O–Pd 125°). Through its 6 O, Pd2 shares edges with 5 Ca and 2 Pd, and corners with 4 Ca and 3 Pd (Pd–O–Pd 125 to 127°). Through its 6 O, Pd3 shares a face with 1 Ca, edges with 5 Ca and 2 Pd, and corners with 4 Ca and 2 Pd (Pd–O–Pd 127°).", "An estimate puts this formula's other structure higher. It rests on a stored DFT result in the DFT code's r²SCAN+rVV10, shifted by a fit to the scale of the DFT code's r²SCAN. Only the shift depends on a structure that a learned potential relaxed. The nearest is in space group Cmcm, and is estimated to lie about 5 meV per atom higher.", "The relaxed crystal is itself among the listed phases, one built by analogy with a form of CaRhO₃.", "No moments survive from a start with parallel spins.", "The band gap is indirect, from the zone-boundary point k = (0, 0, 0.5) to a point near k = (0.06, 0.37, −0.28). The least direct gap lies at a point near k = (0.04, 0.39, −0.27). Here k is in the reciprocal axes of the conventional cell.", "In our tests on compounds of Rh, Ir, Pd, Pt or Au with oxygen or a halogen, so narrow a gap in r²SCAN was typically 45 to 65% narrower than HSE06's, which may itself be too wide."]}, "run_times": {"relaxation_and_ground_state": ["The learned potential PET-MAD, first guess at the structure, which DFT may not use (30 atoms): 15 s on 4 vCPUs (Intel Xeon).", "r²SCAN single point, 3 runs (30 atoms): from 11 s (30 k-points, spin-polarised) to 18 s (144 k-points) on 16 vCPUs (AMD EPYC), summing to 46 s.", "r²SCAN relaxation (30 atoms, 60 k-points, 5 steps): 14 s on 16 vCPUs (AMD EPYC).", "r²SCAN single point with band energies, 3 runs (30 atoms, 72 k-points): from 13 s (bands at 15 k-points) to 36 s (bands at 133 k-points) on 16 vCPUs (AMD EPYC), summing to 67 s.", "Together these used 35 vCPU-minutes."]}}